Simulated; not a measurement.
{"formula": "Na4RaSb2", "space_group": "R-3m", "property": "relaxed structure and formation energy", "method": {"name": "r²SCAN+rVV10", "program": "dft", "known_error": "On compounds with a large volume per atom in our tests, it missed measured formation enthalpies by 0.06 eV per atom and volumes by 1.7% on average."}, "notes": ["A learned potential took the relaxation's first steps, and DFT finished it. No distortion of lower symmetry was looked for, except any that an order of spins or orbitals brings, so the crystal may be unstable against one.", "The values with spin–orbit coupling rest on a further run, with no atom moved. All the others leave it out.", "The hull is built from a list of measured and predicted phases of these elements, in the same method. Most of those were relaxed by a learned potential and then loosely by DFT, which in a few left the potential's cell as it was.", "A label such as Na1 counts that element's sites, in the structure's order.", "The formation energy is relative to bcc Na, bcc Ra and rhombohedral Sb.", "Our list of phases has no other structure of this formula, so none was compared.", "Nearly all the compounds of Ra from which the hull is built are copies of like elements' compounds, so a missing competing phase is likelier than usual.", "Radium has no stable isotope, so this crystal is radioactive.", "The gap in r²SCAN+rVV10 is typically 20 to 30% too narrow, by our tests.", "With spin–orbit coupling a gap in r²SCAN+rVV10 is usually too narrow, so it needn't be nearer the real one than the gap without."], "structure": {"cell": {"a": 5.29, "c": 27.844}, "sites": [["Na", "6c", 0, 0, 0.1377], ["Na", "6c", 0, 0, 0.4232], ["Ra", "3a", 0, 0, 0], ["Sb", "6c", 0, 0, 0.2516]], "relaxed_in": "r²SCAN+rVV10", "before_relaxation": {"source": "a guess, made by putting other elements into another crystal's structure, with its cell estimated from like compounds, by learned potentials and a fit to DFT's volumes", "space_group": "R-3m", "cell": {"a": 5.32, "c": 27.732}, "sites": [["Na", "6c", 0, 0, 0.1377], ["Na", "6c", 0, 0, 0.4235], ["Ra", "3a", 0, 0, 0], ["Sb", "6c", 0, 0, 0.2512]]}}, "values": {"formation_energy_eV_per_atom": -0.736, "energy_above_hull_meV_per_atom": 4, "cohesive_energy_eV_per_atom": 2.42, "band_gap_eV": 1.22, "gap_is_direct": true, "least_direct_gap_eV": 1.22, "density_g_per_cm3": 4.15, "volume_Å3_per_atom": 32.13, "magnetic_order": "none", "formation_energy_with_spin_orbit_eV_per_atom": -0.737, "band_gap_with_spin_orbit_eV": 1.03, "least_direct_gap_with_spin_orbit_eV": 1.03, "dimensions_of_bonding": 3, "is_polar": false, "nearest_neighbours_Å": {"Na–Sb": 3.06, "Ra–Sb": 3.81}, "neighbours": {"Na1": "4 Sb (1 at 3.17 and 3 at 3.43 Å), 6 Na (3 at 3.33 and 3 at 3.45 Å) and 1 Ra at 3.83 Å", "Na2": "3 Sb at 3.06 Å, 3 Na at 3.33 Å and 3 Ra at 3.95 Å", "Ra": "6 Sb at 3.81 Å and 8 Na (2 at 3.83 and 6 at 3.95 Å)", "Sb": "7 Na (3 at 3.06, 1 at 3.17 and 3 at 3.43 Å) and 3 Ra at 3.81 Å"}, "lowest_mixture_of_other_formulas": [{"formula": "Na3Sb", "space_group": "P6_3/mmc", "share_of_atoms": 0.571, "formation_energy_eV_per_atom": -0.56, "structure_is_from": "the Materials Project"}, {"formula": "NaRaSb", "space_group": "P-62m", "share_of_atoms": 0.429, "formation_energy_eV_per_atom": -0.978, "structure_is_by_analogy": true}], "energy_above_that_mixture_meV_per_atom": 4}, "notes_on_the_results": {"notes": ["The relaxed crystal is itself among the listed phases, one built by analogy with a form of Na₄BaSb₂.", "No moments survive from a start with parallel spins.", "The band gap is direct, at Γ."]}, "run_times": {"relaxation_and_ground_state": ["The learned potential PET-MAD, first guess at the structure, which DFT may not use (7 atoms): 10 s on 4 vCPUs (AMD EPYC).", "r²SCAN+rVV10 single point, 3 runs (7 atoms): from 15 s (32 k-points) to 36 s (49 k-points, spin-polarised) on 4 vCPUs (Intel Xeon), summing to 72 s.", "r²SCAN+rVV10 relaxation (7 atoms, 49 k-points, 5 steps): 59 s on 4 vCPUs (Intel Xeon).", "r²SCAN+rVV10 single point with band energies, 2 runs (7 atoms, 49 k-points): 21 s (bands at 35 k-points) and 23 s (bands at 3 k-points) on 4 vCPUs (Intel Xeon).", "r²SCAN+rVV10+SOC single point with band energies (7 atoms, 32 k-points, bands at 7 k-points): 59 s on 4 vCPUs (Intel Xeon).", "r²SCAN+rVV10+SOC single point with band energies (7 atoms, 32 k-points, with a search for the band edges over many further k-points): 73 s on 16 vCPUs (Intel Xeon).", "Together these used 36 vCPU-minutes."]}}